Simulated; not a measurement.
{"formula": "YbCrO3", "space_group": "Pnma", "property": "relaxed structure and formation energy", "method": {"name": "r²SCAN+U (U = 1 eV on Cr)", "program": "our DFT code", "known_error": "On oxides and halides with a U in our tests, it missed measured formation enthalpies by 0.03 eV per atom and volumes by 1% on average."}, "notes": ["The values with spin–orbit coupling rest on a further run, with no atom moved and the spins started along c. All the others leave it out. In our tests on six compounds, our DFT code and VASP differed by 0.01 eV per atom on average in the coupling's effect on the formation energy.", "The hull is built from a list of measured and predicted phases of these elements, in the same method. Most of those were relaxed by a learned potential and then loosely by DFT, which in a few left the potential's cell as it was.", "The energies of the metals with a U, and of O₂, F₂ and Cl₂, each have a shift that is fitted to measured formation enthalpies.", "A label such as O1 counts that element's sites, in the structure's order.", "The formation energy is relative to fcc Yb, Cr's fitted energy and O₂'s fitted energy.", "r²SCAN binds trivalent Yb too weakly, by about 0.6 eV for each Yb atom beyond its usual error, and divalent YbCl₂ by 0.4, in our tests against measurement. It also puts Yb's filled 4f levels too high, which narrows the gap of a compound of divalent Yb or closes it.", "Beside the open 4f shell of trivalent Ce, Eu or Yb, the gap in r²SCAN+U usually opens at the 4f levels, and was 4 to 8 times too narrow in our tests on five oxides.", "r²SCAN+U can choose the wrong magnetic order, or give one to a crystal that really has none."], "caution": "Some of these results are doubtful; see the notes after them.", "values": {"formation_energy_eV_per_atom": -2.998, "energy_above_hull_meV_per_atom": 0, "band_gap_eV": 0.34, "gap_is_direct": false, "least_direct_gap_eV": 0.36, "density_g_per_cm3": 8.48, "volume_Å3_per_atom": 10.7, "magnetic_order": "antiferromagnetic", "kind_of_order_is_decided_in_this_method": false, "net_moment_μB_per_formula_unit": 0.0, "formation_energy_with_spin_orbit_eV_per_atom": -3.021, "band_gap_with_spin_orbit_eV": 0.36, "dimensions_of_bonding": 3, "is_polar": false, "nearest_neighbours_Å": {"Cr–O": 1.98, "Yb–O": 2.21}, "neighbours": {"Yb": "8 O at 2.21 to 2.66 Å [1 more O at 3.14 Å]", "Cr": "6 O (4 at 1.98 and 2 at 1.99 Å) [CrO₆ octahedron]", "O1": "2 Cr at 1.98 Å (143° apart) and 2 Yb at 2.21 and 2.26 Å", "O2": "2 Cr at 1.98 and 1.99 Å (145° apart) and 3 Yb (1 at 2.24, 1 at 2.42 and 1 at 2.66 Å)"}, "shortest_distances_of_other_pairs_Å": {"Yb–Cr": 3.01, "Yb–Yb": 3.63, "Cr–Cr": 3.74}, "lowest_mixture_of_other_formulas": [{"formula": "Cr2O3", "space_group": "R-3c", "share_of_atoms": 0.5, "formation_energy_eV_per_atom": -2.375, "structure_is_from": "the Materials Project"}, {"formula": "Yb2O3", "space_group": "Ia-3", "share_of_atoms": 0.5, "formation_energy_eV_per_atom": -3.558, "structure_is_from": "the Materials Project"}], "energy_above_that_mixture_meV_per_atom": -32}, "structure": {"cell": {"a": 5.492, "b": 7.489, "c": 5.202}, "sites": [["Yb", "4c", 0.0705, 0.25, 0.4782], ["Cr", "4a", 0, 0, 0], ["O", "4c", 0.4609, 0.25, 0.6137], ["O", "8d", 0.1982, 0.5584, 0.6935]], "relaxed_in": "r²SCAN+U (U = 1 eV on Cr)", "before_relaxation": {"source": "a calculated one from the Materials Project", "space_group": "Pnma", "cell": {"a": 5.456, "b": 7.459, "c": 5.242}, "sites": [["Yb", "4c", 0.0565, 0.25, 0.4874], ["Cr", "4a", 0, 0, 0], ["O", "4c", 0.4762, 0.25, 0.5836], ["O", "8d", 0.2, 0.5432, 0.7069]]}}, "measured": ["The measured magnetic order of its Cr atoms is antiferromagnetic, in a G-type pattern, by neutron diffraction, at low temperature (Deepak et al., Physical Review Materials, 2021).", "The measured Néel temperature of its Cr atoms is about 120 K, by magnetisation measurements (Deepak et al., Physical Review Materials, 2021).", "A real order can be non-collinear, or repeat over a longer distance than any of the few arrangements that are calculated."], "notes_on_the_results": {"notes": ["DFT reaches this structure both by itself and after a learned potential has taken the relaxation's first steps. No distortion of lower symmetry was looked for, except any that an order of spins or orbitals brings, so the crystal may be unstable against one.", "Through its 8 O, Yb shares faces with 2 Cr, edges with 4 Yb and 4 Cr, and corners with 6 Yb and 2 Cr. Through its 6 O, Cr shares faces with 2 Yb, edges with 4 Yb, and corners with 2 Yb and 6 Cr (Cr–O–Cr 143 to 145°).", "Learned potentials relaxed some other structures of this formula and put them higher, and DFT didn't calculate them. The nearest are in space groups R-3c and Pm-3m, and are estimated to lie about 65 and 225 meV per atom higher.", "The relaxed crystal is itself among the listed phases, one from the Materials Project, and the Materials Project or the COD lists a sample in its space group.", "The magnetic order is undecided, since the lowest states are too close to rank with confidence.", "In its magnetic order, a distortion shifts atoms by up to 0.05 Å, which is averaged out in the structure that is given. Before that averaging, Yb has 8 O at 2.21 to 2.73 Å.", "Occupations of the d shells' natural orbitals, out of 1 for each spin, with U = 1 eV on Cr: Cr, majority 0.98 × 2, 0.94, 0.31, 0.30 and minority 0.25 × 2, 0.12, 0.10, 0.09.", "The electrons with a U may settle in several states, and this is the lowest that a search found in this cell.", "The band gap is indirect, from the zone-boundary point k = (0, 0.5, 0.5) to a point near k = (0.31, 0.37, 0.12). The least direct gap lies at the zone-boundary point k = (0, 0.5, 0.5). Here k is in the reciprocal axes of the conventional cell.", "Spin–orbit coupling changes the gap by at most a third, and on average narrows the direct gaps by under a third of the least one, so the bands are taken not to be inverted by it."]}, "run_times": {"relaxation_and_ground_state": ["Our DFT code, r²SCAN+U single point, 11 runs (20 atoms): from 43 s (144 k-points, light settings) to 7.9 min (54 k-points, spin-polarised) on 4 vCPUs (AMD EPYC), summing to 30 min.", "Our DFT code, r²SCAN+U single point, 100 runs (spin-polarised): from 62 s (20 atoms, 144 k-points, light settings) to 35 min (40 atoms, 105 k-points, light settings) on 16 vCPUs (AMD EPYC), summing to 13 h.", "Our DFT code, r²SCAN+U single point, 5 runs (spin-polarised): from 6.7 min (20 atoms, 192 k-points) to 57 min (40 atoms, 80 k-points, light settings) on 32 vCPUs, summing to 2.2 h.", "Our DFT code, r²SCAN+U search for the lowest filling of the orbitals, 4 runs (20 atoms, spin-polarised, light settings): from 84 s (12 k-points) to 6.4 min (18 k-points) on 4 vCPUs (AMD EPYC), summing to 16 min.", "Our DFT code, r²SCAN+U relaxation, 14 runs (20 atoms, spin-polarised): from 3.6 min (72 k-points, 6 steps) to 32 min (96 k-points, 9 steps) on 16 vCPUs (AMD EPYC), summing to 4.0 h.", "Our DFT code, r²SCAN+U relaxation, 10 runs (spin-polarised): from 11 min (20 atoms, 96 k-points, 7 steps) to 2.6 h (40 atoms, 96 k-points, 7 steps) on 32 vCPUs, summing to 7.2 h.", "Our DFT code, r²SCAN+U single point, with its SCF unconverged, 12 runs (spin-polarised): from 3.9 min (20 atoms, 96 k-points, light settings) to 20 min (40 atoms, 96 k-points) on 16 vCPUs (AMD EPYC), summing to 93 min.", "Our DFT code, r²SCAN+U relaxation, with its SCF unconverged, 16 runs (spin-polarised): from 2.0 min (20 atoms, 96 k-points) to 20 min (40 atoms, 96 k-points) on 16 vCPUs (AMD EPYC), summing to 95 min.", "Our DFT code, r²SCAN+U single point with band energies, 4 runs (20 atoms, spin-polarised): from 2.8 min (60 k-points, bands at 20 k-points) to 13 min (192 k-points, bands at 182 k-points) on 16 vCPUs (AMD EPYC), summing to 35 min.", "Our DFT code, r²SCAN+U+SOC single point with band energies, with its SCF unconverged, 2 runs (20 atoms, 60 k-points): 18 min (with a search for the band edges over many further k-points) and 19 min (bands at 20 k-points) on 16 vCPUs (AMD EPYC).", "Our DFT code, r²SCAN+U+SOC single point with band energies, 2 runs (20 atoms, 60 k-points): 24 min (bands at 20 k-points) and 40 min (with a search for the band edges over many further k-points) on 32 vCPUs (AMD EPYC).", "Together these used 672 vCPU-hours."]}}